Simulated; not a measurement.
{"formula": "ZnH2C4O4", "space_group": "C2/c", "property": "phonon spectrum", "method": {"name": "harmonic phonons by finite displacements in r²SCAN", "program": "The DFT code for the forces and phonopy 4.13 for the interpolation, with our own scripts for the force constants and sums", "known_error": "In our tests of r²SCAN on insulators without moments, the highest optical frequency at Γ, without any longitudinal shift, was typically 1.3% from the measured one (91 crystals) and the entropy at 298 K 1.2% (62), with nine in ten within about 6 and 4%, but one soft polar mode was 30% too low."}, "notes": ["The force constants are from frozen waves at 6 distinct wavevectors, on a superlattice that is at least 9 Å across.", "The LO–TO splitting is from Born charges and ε∞ found by perturbation theory with r²SCAN.", "The optical frequencies at Γ are without the shift of the longitudinal modes.", "The sums over the modes are given whether or not the crystal survives to each temperature, and leave out anharmonicity and thermal expansion.", "On a superlattice under 10 Å across the displacements at 0 K may be off by 5% or more.", "An instability between the calculated wavevectors could be missed, as could a weak one to a uniform strain.", "The Debye temperature is that of a Debye spectrum with the same mean frequency, and can lie far from the usual one, which rests on the sound waves.", "The dispersion's lines are in the reciprocal axes of the conventional cell, and run from Γ up to the wave that doubles the primitive cell. A point with * is interpolated, which is least sure for the lowest branches, and can make a real mode imaginary. At ζ = 0 the longitudinal modes have their shift for that direction. On a superlattice under 10 Å across, a low mode with * can be off by half or more, as one was in our test of HfVGe. Here the interpolation may well make the lowest modes too soft.", "Wavevectors q are in the reciprocal axes of the conventional cell.", "The remaining notes are on the crystal's structure and ground state.", "The gap in r²SCAN is typically 20 to 30% too narrow, by our tests."], "caution": "Some of these results are doubtful; see the notes after them.", "structure": {"cell": {"a": 8.241, "b": 5.296, "c": 11.351, "beta": 104.6}, "sites": [["Zn", "4e", 0, 0.1531, 0.25], ["H", "8f", 0.0827, 0.3042, 0.031], ["C", "8f", 0.2007, 0.2109, 0.0348], ["C", "8f", 0.2486, 0.0019, 0.6216], ["O", "8f", 0.1193, 0.3775, 0.3791], ["O", "8f", 0.1569, 0.0577, 0.6922]], "relaxed_in": "r²SCAN", "starting_structure": "a measured one from the Crystallography Open Database"}, "values": {"has_imaginary_modes": false, "highest_frequency_cm-1": 3203, "optical_frequencies_at_gamma_cm-1": [63, 75, 86, 91, 110, 118, 125, 139, 142, 143, 151, 161, 173, 179, 183, 202, 205, 301, 301, 316, 335, 362, 362, 410, 418, 480, 483, 617, 617, 647, 650, 720, 721, 799, 800, 800, 804, 938, 938, 998, 998, 1020, 1020, 1035, 1036, 1262, 1262, 1323, 1324, 1394, 1438, 1438, 1442, 1537, 1548, 1549, 1552, 1691, 1691, 3196, 3196, 3201, 3201], "highest_longitudinal_frequency_at_gamma_cm-1": 3203, "frequencies_at_zone_boundary_cm-1": {"q = (0, 0, 1/2)": [23, 23, 49, 49, 61, 61, 113, 113, 126, 126, 129, 129, 149, 149, 164, 164, 190, 190, 208, 208, 301, 301, 323, 323, 374, 374, 415, 415, 482, 482, 617, 617, 649, 649, 723, 723, 800, 800, 802, 802, 938, 938, 998, 998, 1020, 1020, 1036, 1036, 1263, 1263, 1324, 1324, 1438, 1438, 1440, 1440, 1548, 1548, 1550, 1550, 1691, 1691, 3196, 3196, 3201, 3201], "q = (1/2, 1/2, 0)": [34, 60, 71, 72, 81, 90, 104, 118, 120, 132, 139, 147, 164, 164, 168, 173, 182, 187, 203, 205, 302, 309, 325, 332, 360, 374, 413, 416, 479, 480, 606, 617, 644, 649, 720, 723, 798, 800, 801, 805, 935, 943, 999, 1000, 1015, 1019, 1027, 1038, 1264, 1269, 1322, 1329, 1403, 1410, 1440, 1444, 1554, 1555, 1594, 1597, 1692, 1694, 3196, 3197, 3201, 3201], "q = (1/2, 1/2, 1/2)": [35, 61, 67, 68, 80, 96, 104, 113, 119, 131, 148, 152, 163, 165, 170, 174, 181, 184, 189, 212, 301, 314, 319, 335, 360, 374, 412, 417, 478, 480, 606, 617, 644, 649, 719, 723, 799, 800, 801, 805, 935, 943, 999, 1000, 1015, 1019, 1027, 1038, 1264, 1269, 1322, 1329, 1403, 1411, 1438, 1446, 1554, 1555, 1593, 1598, 1692, 1694, 3196, 3197, 3201, 3201], "q = (1, 0, 0)": [42, 72, 75, 82, 98, 105, 113, 122, 134, 139, 150, 154, 158, 159, 173, 180, 182, 186, 192, 215, 306, 315, 316, 338, 364, 373, 411, 421, 476, 483, 601, 609, 654, 660, 720, 721, 796, 797, 799, 799, 936, 937, 1000, 1000, 1014, 1015, 1029, 1030, 1269, 1272, 1328, 1329, 1397, 1399, 1440, 1447, 1562, 1567, 1623, 1631, 1690, 1700, 3196, 3196, 3201, 3201], "q = (1, 0, 1/2)": [59, 59, 74, 74, 109, 109, 118, 118, 134, 134, 151, 151, 159, 159, 178, 178, 182, 182, 204, 204, 308, 308, 329, 329, 370, 370, 416, 416, 479, 479, 605, 605, 657, 657, 720, 720, 797, 797, 799, 799, 937, 937, 1000, 1000, 1015, 1015, 1030, 1030, 1271, 1271, 1329, 1329, 1399, 1399, 1443, 1443, 1565, 1565, 1627, 1627, 1695, 1695, 3196, 3196, 3201, 3201]}, "dispersion_cm-1": {"(ζ, 0, 0)": {"ζ = 0": [0, 0, 0, 66, 75, 86, 91, 110, 118, 125, 139, 142, 149, 151, 161, 173, 179, 189, 205, 215, 301, 316, 317, 335, 362, 371, 410, 418, 480, 483, 617, 623, 647, 650, 720, 724, 800, 800, 800, 804, 938, 938, 998, 998, 1020, 1020, 1035, 1036, 1262, 1263, 1323, 1324, 1394, 1438, 1438, 1442, 1548, 1549, 1552, 1629, 1691, 1691, 3196, 3196, 3201, 3202], "ζ = 1/2*": [50, 54, 56, 66, 94, 100, 109, 117, 123, 134, 140, 145, 155, 161, 169, 175, 184, 187, 197, 212, 300, 310, 325, 335, 365, 366, 410, 420, 480, 483, 608, 617, 650, 655, 720, 722, 797, 799, 800, 803, 937, 938, 998, 999, 1018, 1019, 1032, 1032, 1266, 1267, 1325, 1326, 1396, 1413, 1439, 1441, 1557, 1562, 1597, 1630, 1691, 1694, 3196, 3197, 3201, 3202], "ζ = 1": [42, 72, 75, 82, 98, 105, 113, 122, 134, 139, 150, 154, 158, 159, 173, 180, 182, 186, 192, 215, 306, 315, 316, 338, 364, 373, 411, 421, 476, 483, 601, 609, 654, 660, 720, 721, 796, 797, 799, 799, 936, 937, 1000, 1000, 1014, 1015, 1029, 1030, 1269, 1272, 1328, 1329, 1397, 1399, 1440, 1447, 1562, 1567, 1623, 1631, 1690, 1700, 3196, 3196, 3201, 3201]}, "(0, ζ, 0)": {"ζ = 0": [0, 0, 0, 63, 75, 86, 95, 110, 118, 125, 139, 142, 143, 151, 162, 173, 179, 183, 202, 215, 301, 315, 316, 335, 362, 365, 410, 418, 480, 483, 617, 617, 647, 650, 721, 730, 799, 800, 803, 804, 938, 938, 998, 999, 1020, 1020, 1035, 1041, 1262, 1262, 1323, 1324, 1394, 1438, 1438, 1467, 1537, 1549, 1552, 1564, 1691, 1691, 3196, 3196, 3201, 3201], "ζ = 1/2*": [12, 60, 69, 70, 94, 96, 108, 112, 128, 130, 139, 151, 158, 163, 166, 173, 182, 183, 191, 210, 299, 307, 324, 332, 368, 369, 412, 418, 477, 479, 609, 613, 645, 649, 721, 721, 798, 801, 803, 804, 938, 938, 998, 1000, 1015, 1017, 1033, 1035, 1265, 1267, 1325, 1326, 1400, 1417, 1434, 1452, 1555, 1558, 1587, 1591, 1691, 1694, 3196, 3196, 3201, 3201], "ζ = 1": [42, 72, 75, 82, 98, 105, 113, 122, 134, 139, 150, 154, 158, 159, 173, 180, 182, 186, 192, 215, 306, 315, 316, 338, 364, 373, 411, 421, 476, 483, 601, 609, 654, 660, 720, 721, 796, 797, 799, 799, 936, 937, 1000, 1000, 1014, 1015, 1029, 1030, 1269, 1272, 1328, 1329, 1397, 1399, 1440, 1447, 1562, 1567, 1623, 1631, 1690, 1700, 3196, 3196, 3201, 3201]}, "(0, 0, ζ)": {"ζ = 0": [0, 0, 0, 63, 75, 86, 91, 110, 118, 125, 139, 142, 144, 151, 161, 173, 179, 184, 205, 217, 301, 301, 316, 335, 362, 382, 410, 418, 480, 483, 617, 617, 647, 650, 720, 726, 800, 800, 801, 804, 938, 938, 998, 998, 1020, 1020, 1036, 1036, 1262, 1263, 1323, 1324, 1438, 1438, 1439, 1442, 1548, 1548, 1549, 1552, 1691, 1691, 3196, 3196, 3201, 3201], "ζ = 1/4*": [15, 15, 27, 60, 65, 76, 103, 114, 119, 125, 136, 141, 143, 148, 163, 168, 184, 188, 205, 214, 301, 301, 318, 331, 366, 380, 412, 417, 481, 483, 617, 617, 648, 650, 721, 725, 800, 801, 801, 803, 938, 938, 998, 998, 1020, 1020, 1036, 1036, 1262, 1263, 1323, 1324, 1438, 1438, 1439, 1441, 1548, 1548, 1549, 1551, 1691, 1691, 3196, 3196, 3201, 3201], "ζ = 1/2": [23, 23, 49, 49, 61, 61, 113, 113, 126, 126, 129, 129, 149, 149, 164, 164, 190, 190, 208, 208, 301, 301, 323, 323, 374, 374, 415, 415, 482, 482, 617, 617, 649, 649, 723, 723, 800, 800, 802, 802, 938, 938, 998, 998, 1020, 1020, 1036, 1036, 1263, 1263, 1324, 1324, 1438, 1438, 1440, 1440, 1548, 1548, 1550, 1550, 1691, 1691, 3196, 3196, 3201, 3201]}}, "density_of_states": {"bin_width_cm-1": 200, "percent_of_modes": [28, 11, 6, 12, 9, 7, 7, 10, 4, 0, 0, 0, 0, 0, 0, 3, 3]}, "mean_frequency_cm-1": 832, "mean_frequency_by_element_cm-1": {"Zn": 180, "H": 1660, "C": 899, "O": 514}, "debye_temperature_of_the_mean_frequency_K": 1596, "widest_gap_cm-1": 1496, "branch_groups": [{"branches": 20, "range_cm-1": [0, 227], "kinetic_energy_percent": {"O": 47, "C": 26, "Zn": 22}}, {"branches": 4, "range_cm-1": [297, 338], "kinetic_energy_percent": {"O": 49, "C": 26, "Zn": 23}}, {"branches": 2, "range_cm-1": [360, 389], "kinetic_energy_percent": {"O": 63, "C": 18, "Zn": 17}}, {"branches": 2, "range_cm-1": [409, 421], "kinetic_energy_percent": {"O": 75, "C": 21}}, {"branches": 2, "range_cm-1": [474, 484], "kinetic_energy_percent": {"O": 71, "C": 19}}, {"branches": 2, "range_cm-1": [601, 623], "kinetic_energy_percent": {"O": 47, "C": 41, "H": 12}}, {"branches": 2, "range_cm-1": [644, 660], "kinetic_energy_percent": {"C": 60, "H": 23, "O": 17}}, {"branches": 2, "range_cm-1": [718, 730], "kinetic_energy_percent": {"O": 65, "C": 33}}, {"branches": 4, "range_cm-1": [795, 805], "kinetic_energy_percent": {"C": 60, "O": 37}}, {"branches": 2, "range_cm-1": [935, 943], "kinetic_energy_percent": {"C": 60, "H": 38}}, {"branches": 2, "range_cm-1": [997, 1001], "kinetic_energy_percent": {"O": 51, "C": 44}}, {"branches": 2, "range_cm-1": [1014, 1020], "kinetic_energy_percent": {"C": 44, "O": 40, "H": 16}}, {"branches": 2, "range_cm-1": [1027, 1041], "kinetic_energy_percent": {"H": 91}}, {"branches": 2, "range_cm-1": [1262, 1272], "kinetic_energy_percent": {"H": 78, "C": 15}}, {"branches": 2, "range_cm-1": [1322, 1329], "kinetic_energy_percent": {"H": 71, "C": 26}}, {"branches": 4, "range_cm-1": [1394, 1467], "kinetic_energy_percent": {"C": 64, "O": 34}}, {"branches": 4, "range_cm-1": [1537, 1645], "kinetic_energy_percent": {"C": 72, "O": 26}}, {"branches": 2, "range_cm-1": [1690, 1700], "kinetic_energy_percent": {"C": 88, "H": 10}}, {"branches": 4, "range_cm-1": [3196, 3203], "kinetic_energy_percent": {"H": 92}}], "zero_point_energy_meV_per_atom": 154.7, "vibrational_free_energy_meV_per_atom": {"50 K": 154, "100 K": 153, "200 K": 145, "298 K": 132, "600 K": 68, "1000 K": -59}, "vibrational_entropy_J_per_K_mol_atoms": {"50 K": 1.6, "100 K": 4.8, "200 K": 10.3, "298 K": 14.7, "600 K": 25.4, "1000 K": 35.5}, "isochoric_heat_capacity_J_per_K_mol_atoms": {"50 K": 3.0, "100 K": 6.2, "200 K": 9.8, "298 K": 12.5, "600 K": 18.0, "1000 K": 21.2}, "isochoric_specific_heat_at_298_K_J_per_g_K": 0.767, "mean_on_site_force_constant_N_per_m": {"Zn": 185, "H": 232, "C": 837, "O": 429}, "rms_displacement_along_one_axis_at_298_K_Å": null, "rms_displacement_along_one_axis_at_0_K_Å": {"Zn": 0.048, "H": 0.151, "C": 0.065, "O": 0.07}, "rms_displacement_by_axis_at_298_K_Å": null}, "ground_state": {"method": "r²SCAN", "program": "dft", "energy_above_hull_meV_per_atom": 189, "magnetic_order": "none"}, "notes_on_the_results": {"notes": ["The zone's boundary is listed only where a wave doubles the cell. The softest mode there has 46% of its kinetic energy on Zn, 35% on O and 19% on C.", "In the interpolation, a few waves near zero frequency give 12% of the atoms' mass-weighted mean square displacement when warm. So the displacements at 298 K are unsettled and may be far off, and those at 0 K and the sums at 50 to 200 K are less sure than the rest."]}, "run_times": {"this_property": ["r²SCAN single point (22 atoms, 72 k-points): 17 s on 4 vCPUs (Intel Xeon).", "r²SCAN single point, 151 runs: from 5 s (22 atoms, 72 k-points) to 18 s (44 atoms, 36 k-points) on 16 vCPUs (AMD EPYC), summing to 30 min.", "r²SCAN DFPT permittivity and Born charges with their ground state (22 atoms, 36 k-points, further k-points of its own for the field's response): 11 s on 16 vCPUs (AMD EPYC).", "phonopy, phonon spectrum and thermal properties from given force constants (22 atoms): 10 s on 4 vCPUs (AMD EPYC).", "phonopy, phonon density of states from given force constants (22 atoms): 5 s on 4 vCPUs (AMD EPYC).", "phonopy, phonon dispersion from given force constants (22 atoms): 2 s on 4 vCPUs (AMD EPYC).", "Together these used 8.1 vCPU-hours."]}}